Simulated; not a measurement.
{"title": "Selective deposition: a molecule's loss from a full layer of PhNMe₂ [N,N-dimethylaniline] on bare Mo(110), by H₂ [hydrogen]", "notation": "A star marks what is bound to the surface. Where an atom or a bond is called the face's, it may be the layer's.", "scope": "Only a few sorts of loss were searched, and “the by-product” is whatever leaves the layer. The co-reactant has to react within the layer. Any that splits elsewhere on the metal and diffuses in is left out. No other isomer of what leaves was searched.", "series": [{"series": "Selective deposition: a molecule's loss from a layer of PhNMe₂ [N,N-dimethylaniline] on each surface, by H₂ [hydrogen]", "what_changes": "the surface"}, {"series": "Selective deposition: a molecule's loss from a layer of each inhibitor on bare Mo(110), by H₂ [hydrogen]", "what_changes": "the inhibitor"}, {"series": "Selective deposition: a molecule's loss from a layer of PhNMe₂ [N,N-dimethylaniline] on bare Mo(110), by each co-reactant", "what_changes": "the co-reactant"}], "method": {"slab": "The slab was cut from the bulk crystal, with 4 atomic layers. The lowest 2 are held at the bulk's places. Its pattern was then repeated in a wider cell. It carries a layer of C₈H₁₀N from PhNMe₂, held by C–Mo and N–Mo bonds (PhNMe₂ → C₈H₁₀N* + ½ H₂), with 3 in the cell, or 2.0 per nm². Learned potentials proposed that packing, and it's full by our own criterion. For each sort of loss up to three molecules were tried, from the half that the potential finds better held (or the nearest pairs, for a disulfide), and the easiest is given. A weaker one may go sooner, and the last ones later. For this record DFT relaxed all but the 44 held atoms of the slab's 145 (Mo₈₈C₂₄H₃₀N₃), in a periodic cell of 12.96 by 13.34 Å at 117° (1.54 nm²) that is 27.5 Å high.", "dft": "Plane-wave PAW DFT, with a cutoff of 510 eV (around which the plane waves fade out), a 2×2 mesh of k-points shifted from Γ by 0.5 and 0.5 of a step, Gaussian smearing of 0.2 eV and a dipole correction. Each gas is one molecule in a box, at the same cutoff. Structures were converged on r²SCAN+rVV10's own forces, to 0.03 eV/Å unless a doubt says otherwise, by our optimiser, in which a learned potential only chooses the next point. Each energy is then a single point with a search for lower electronic states, magnetic ones included. The values in optB88-vdW, rev-vdW-DF2 and RPBE are such single points on r²SCAN+rVV10's structures, and not those methods' own minima or saddles. RPBE has no dispersion term, so can put a state that dispersion binds, as it does a large adsorbed molecule, far too high.", "search_for_poses": "The bound state is the lowest unreacted one that the searches for reactions met, so only places near the reacting sites were tried.", "search_for_reactions": "The sorts of reaction were chosen by rule, from the molecule's groups and the face's sites. Each was searched with the potential PET-MAD (PET-MAD-S 1.6, learned from r²SCAN without spin), with D3(BJ) added, from many docked starts at a few sites of each kind, by climbing from half-made bonds and by driving them. DFT followed the likeliest paths of the likeliest sorts, going by their tops and by how firmly their products are held. A product is its own path's, and a lower one may lie at another site. A saddle has a negative curvature in DFT, and was followed down on both sides. No barrier was searched for between the gas, the bound state and a path's own start. A lower path, or another reaction altogether, may exist.", "warnings": "The optimiser's points go through the program's interface for dynamics, which can warn of a trajectory's energy whenever the search jumps to an unrelated structure. A real change of electronic state at a given structure shows against its single point, and is then listed as a doubt.", "states": "All of these are r²SCAN+rVV10's, unless a key names another method. An atom's number is its place in the cell, and a bonded neighbour is any atom within about 1.3 times the sum of the covalent radii, which at a saddle can be a mere contact. Energies count from the surface before the step, with any arriving gas far away. An imaginary wavenumber is from DFT's curvature along a direction that the optimiser's model gave, so its size is a lower limit. Where a molecule has no bound empty level, its LUMO is a state of its box. The dipole is the whole cell's, and is positive where its positive end is on top. Lists of vibrations hold the other atoms still, and so can give a smaller imaginary one. Positions are those of the molecule and the atoms that hold it, with the vacuum along +z."}, "known_errors": ["This method's transition states missed our check against measurements: r²SCAN+rVV10 put 18 of 19, mostly of small molecules on silicon and metals, lower against the gas than experiments do, and was off by 0.38 eV on average (76% of their mean size, or 3.7 decades in a rate at 250 °C), and rev-vdW-DF2 by 0.30 eV (59%). A second check judged r²SCAN+rVV10's mean errors by pass marks that we fixed beforehand. Its measurements are mostly of small molecules, and its desorptions mostly of weakly bound ones, near 200 K. The 55 free-energy barriers to desorption from metals were 22% off, mostly too high, which passes, but is no better than guessing one value for all (rev-vdW-DF2 was 30% off, mostly too low, and misses). Without Au and Ag r²SCAN+rVV10's error is 32%, which would miss. The 31 on bare oxides and graphite were 18% off, which passes (rev-vdW-DF2 was 29% off, and misses). The 20 prefactors of desorption were 1.5 decades off, mostly too high, which only just passes, but is no better than guessing one value for all. The 16 free-energy barriers to a first reaction on metals were 26% off, mostly too low, which misses (rev-vdW-DF2 was 26% off, mostly too low, and misses). The 14 free-energy barriers to a layer's decomposition on metals were 51% off, mostly too high, which misses, and is no better than guessing one value for all (rev-vdW-DF2 was 50% off, and misses). The worst was four times too high, in a perfect layer that left its fragments no free site, and 3 more layers gave no value. The 10 chances that a precursor reacts at a collision were 4.2 decades off, too high in 8, which misses, and is no better than guessing one value for all (rev-vdW-DF2 was 4.0 decades off, too high in 8, and misses). About half of those references are our estimates from the dose that saturates a face, whereas the calculation is for its best site. The 12 chances that H₂ or CH₄ reacts at a collision with a metal were 1.6 decades off, too high in 12, which passes (rev-vdW-DF2 was 1.0 decades off, too high in 10, and passes). The 43 full layers' densities were 27% off, which misses. On metals the outcome was right for 42 of 43 molecules that react on heating, and 18 of 27 that leave whole, which misses. Another 5 of its slowest cases hadn't ended. No rate was checked for a precursor of Mo, Ru or Hf, on a native oxide, or for any precursor on a layer.", "Outside the rates, energies are electronic ones, extrapolated to no smearing, with no zero-point, thermal or entropy terms and no spin–orbit coupling. They hold for this slab and coverage, and the slab's size wasn't varied for this case.", "The layer is one small, perfect patch, and its neighbours' rearranging adds noise to every energy. A molecule beside a gap, a step or an earlier loss may go much sooner. One that has made further bonds to the face or to its neighbours, which this layer leaves out, may go much later.", "These are calculated steps on ideal slabs, and no forecast of whether or where a film grows, even where the methods agree. A rule that we built on such steps called 22 of 50 published cases of selective deposition rightly (44%), where always saying “no selectivity” gets 25."], "doubts": ["Some of these results are doubtful; see the notes after them."], "binding": {"value": {"quantity": "adsorption energy, which is negative where it binds. With its sign turned it's the barrier to desorption, if none lies in the way of adsorption", "eV": {"r²SCAN+rVV10": -0.06, "optB88-vdW": -0.09, "rev-vdW-DF2": -0.07, "RPBE": 0.04}, "agreement": "The slab's 3 methods with dispersion agree on the sign, and span 0.03 eV, about a value near zero. RPBE, without dispersion, has the opposite sign to r²SCAN+rVV10."}, "held_by": "no bond or hydrogen bond, going by distances", "shortest_distances_Å": {"its H to the face's H": 2.34}, "states": {"the surface alone": {"bonded_neighbours_Å": {"H106": "C96 1.11", "H143": "C133 1.08"}, "bader_charges_e": {"H106": -0.02, "H143": 0.02}, "work_function_eV": 2.7, "dipole_e_Å": 1.81}, "the free molecule": {"bonded_neighbours_Å": {"H146": "H147 0.74"}, "bader_charges_e": {"H146": 0.0}, "homo_lumo_gap_eV": {"r²SCAN+rVV10": 10.91}}, "the bound molecule": {"bonded_neighbours_Å": {"H106": "C96 1.10", "H143": "C133 1.08", "H146": "H147 0.74"}, "bader_charges_e": {"H106": -0.02, "H143": 0.02, "H146": 0.0, "sum over the atoms from the gas": -0.01}, "work_function_eV": 2.7, "dipole_e_Å": 1.82}}, "vibrations": {"method": "r²SCAN+rVV10, harmonic, with imaginary wavenumbers written as negative", "moving_atoms": "H2", "zero_point_energy_less_the_reactants_eV": 0.04, "wavenumbers_per_cm": [4376, 201, 192, 117, 102, 79]}, "positions_Å": "C96 5.50 -3.31 14.58; H106 6.54 -3.52 14.87; C133 9.96 -6.12 14.85; H143 9.71 -5.24 15.43; H146 7.52 -4.94 16.44; H147 7.43 -4.96 17.18"}, "reactions": [{"sort": "the group's replacement by the co-reactant", "equation": "C₈H₁₀N* + H₂ → PhNMe₂ + H*", "reacting_bonds": {"where_the_path's_search_began": "at a Mo atom bonded to ten Mo, for the second molecule that was tried", "bonds_to_form": ["H147–C108"], "bonds_to_break": ["H146–H147"], "pairs_that_the_search_drew_together": ["H146–Mo72"], "bonds_free_to_break_or_stay": ["C108–Mo68", "C108–Mo69", "C108–Mo87", "N109–Mo68", "C111–Mo68", "C111–Mo86", "C112–Mo88", "C113–Mo85", "C113–Mo88", "C114–Mo85", "C115–Mo85", "C115–Mo86", "C116–Mo86"]}, "outcome": "Three saddles were found on the path.", "values": [{"quantity": "barrier, from the bound molecule to the highest saddle", "eV": {"r²SCAN+rVV10": 0.49, "optB88-vdW": 0.68, "rev-vdW-DF2": 0.58, "RPBE": 0.73}, "agreement": "The slab's 3 methods with dispersion span 0.19 eV, or 39% of r²SCAN+rVV10's value."}, {"quantity": "energy of the highest saddle, from the reactants apart", "eV": {"r²SCAN+rVV10": 0.43, "optB88-vdW": 0.59, "rev-vdW-DF2": 0.51, "RPBE": 0.78}, "agreement": "The slab's 3 methods with dispersion agree on the sign, and span 0.16 eV, or 37% of r²SCAN+rVV10's value. RPBE, without dispersion, has the same sign as r²SCAN+rVV10."}, {"quantity": "largest rise to a saddle on the path itself, between the two states that give it in r²SCAN+rVV10", "definition": "The energy of saddle 3 less that of intermediate 1. It's the path's largest rise from a minimum to a later saddle.", "eV": {"r²SCAN+rVV10": 1.86, "optB88-vdW": 1.76, "rev-vdW-DF2": 1.75, "RPBE": 1.67}, "agreement": "The slab's 3 methods with dispersion span 0.11 eV, or 6% of r²SCAN+rVV10's value."}, {"quantity": "reaction energy with all the products on the surface, from the reactants apart", "eV": {"r²SCAN+rVV10": -0.57, "optB88-vdW": -0.51, "rev-vdW-DF2": -0.46, "RPBE": -0.32}, "agreement": "The slab's 3 methods with dispersion agree on the sign, and span 0.11 eV, or 19% of r²SCAN+rVV10's value. RPBE, without dispersion, has the same sign as r²SCAN+rVV10."}, {"quantity": "reaction energy with the by-product in the gas, from the reactants apart", "eV": {"r²SCAN+rVV10": 2.26, "optB88-vdW": 1.84, "rev-vdW-DF2": 2.03, "RPBE": -0.56}, "agreement": "The slab's 3 methods with dispersion agree on the sign, and span 0.42 eV, or 19% of r²SCAN+rVV10's value. RPBE, without dispersion, has the opposite sign to r²SCAN+rVV10."}, {"quantity": "desorption energy of the by-product, which includes the surface's relaxation afterwards, with no barrier searched for", "eV": {"r²SCAN+rVV10": 2.83, "optB88-vdW": 2.35, "rev-vdW-DF2": 2.49, "RPBE": -0.24}, "agreement": "The slab's 3 methods with dispersion agree on the sign, and span 0.48 eV, or 17% of r²SCAN+rVV10's value. RPBE, without dispersion, has the opposite sign to r²SCAN+rVV10."}], "notes": ["Where two minima follow each other on the path, the saddle between them wasn't located. They can differ in conformation or in bonding."], "states": [{"state": "the path's start", "is": "a minimum", "energy_eV": -0.06, "lengths_Å": {"H147–C108": 5.2, "H146–H147": 0.74, "H146–Mo72": 5.49, "C108–Mo68": 2.71, "C108–Mo69": 2.33, "C108–Mo87": 2.45, "N109–Mo68": 2.24, "C111–Mo68": 2.52, "C111–Mo86": 2.61, "C112–Mo88": 2.28, "C113–Mo85": 2.58, "C113–Mo88": 2.49, "C114–Mo85": 2.17, "C115–Mo85": 2.58, "C115–Mo86": 2.43, "C116–Mo86": 2.21}, "bonded_neighbours_Å": {"Mo68": "N109 2.24, C111 2.52, 10 Mo at 2.67 to 3.21", "Mo69": "C108 2.33, 10 Mo at 2.64 to 3.18", "Mo72": "10 Mo at 2.61 to 3.18", "Mo85": "C114 2.17, C115 2.58, C113 2.58, 10 Mo at 2.70 to 3.20", "Mo86": "C116 2.21, C115 2.43, C111 2.61, 10 Mo at 2.69 to 3.17", "Mo87": "C108 2.45, 10 Mo at 2.65 to 3.15", "Mo88": "C112 2.28, C113 2.49, 10 Mo at 2.68 to 3.17", "C108": "H117 1.10, H118 1.11, N109 1.49, Mo69 2.33, Mo87 2.45", "N109": "C111 1.43, C110 1.46, C108 1.49, Mo68 2.24", "C111": "N109 1.43, C116 1.43, C112 1.46, Mo68 2.52, Mo86 2.61", "C112": "H122 1.08, C113 1.44, C111 1.46, Mo88 2.28", "C113": "H123 1.08, C112 1.44, C114 1.45, Mo88 2.49, Mo85 2.58", "C114": "H124 1.08, C113 1.45, C115 1.46, Mo85 2.17", "C115": "H125 1.09, C116 1.45, C114 1.46, Mo86 2.43, Mo85 2.58", "C116": "H126 1.08, C111 1.43, C115 1.45, Mo86 2.21", "H146": "H147 0.74", "H147": "H146 0.74"}, "bader_charges_e": {"Mo68": 0.27, "Mo69": 0.17, "Mo72": 0.0, "Mo85": 0.33, "Mo86": 0.28, "Mo87": 0.14, "Mo88": 0.26, "C108": -0.11, "N109": -1.15, "C111": 0.19, "C112": -0.19, "C113": -0.19, "C114": -0.2, "C115": -0.23, "C116": -0.18, "H146": 0.0, "H147": -0.01, "sum over the atoms from the gas": -0.01}, "work_function_eV": 2.7, "dipole_e_Å": 1.82}, {"state": "saddle 1", "is": "a saddle", "energy_eV": 0.27, "lengths_Å": {"H147–C108": 4.05, "H146–H147": 0.77, "H146–Mo72": 3.74, "C108–Mo68": 2.69, "C108–Mo69": 2.34, "C108–Mo87": 2.45, "N109–Mo68": 2.23, "C111–Mo68": 2.52, "C111–Mo86": 2.61, "C112–Mo88": 2.28, "C113–Mo85": 2.61, "C113–Mo88": 2.49, "C114–Mo85": 2.17, "C115–Mo85": 2.55, "C115–Mo86": 2.44, "C116–Mo86": 2.21}, "angles_deg": {"H146–H147–C108": 21, "Mo68–C108–H147": 104, "Mo69–C108–H147": 64, "Mo87–C108–H147": 125}, "imaginary_wavenumber_per_cm": 423, "bonded_neighbours_Å": {"Mo68": "N109 2.23, C111 2.52, C108 2.69, 10 Mo at 2.67 to 3.20", "Mo69": "C108 2.34, 10 Mo at 2.64 to 3.18", "Mo72": "10 Mo at 2.60 to 3.18", "Mo85": "C114 2.17, C115 2.55, C113 2.61, 10 Mo at 2.72 to 3.19", "Mo86": "C116 2.21, C115 2.44, C111 2.61, 10 Mo at 2.70 to 3.14", "Mo87": "C108 2.45, 10 Mo at 2.64 to 3.15", "Mo88": "C112 2.28, C113 2.49, 10 Mo at 2.69 to 3.16", "C108": "H117 1.10, H118 1.11, N109 1.49, Mo69 2.34, Mo87 2.45, Mo68 2.69", "N109": "C111 1.43, C110 1.46, C108 1.49, Mo68 2.23", "C111": "N109 1.43, C116 1.44, C112 1.46, Mo68 2.52, Mo86 2.61", "C112": "H122 1.08, C113 1.44, C111 1.46, Mo88 2.28", "C113": "H123 1.08, C112 1.44, C114 1.45, Mo88 2.49, Mo85 2.61", "C114": "H124 1.08, C113 1.45, C115 1.46, Mo85 2.17", "C115": "H125 1.09, C116 1.45, C114 1.46, Mo86 2.44, Mo85 2.55", "C116": "H126 1.08, C111 1.44, C115 1.45, Mo86 2.21", "H146": "H147 0.77", "H147": "H146 0.77"}, "bader_charges_e": {"Mo68": 0.27, "Mo69": 0.17, "Mo72": -0.02, "Mo85": 0.33, "Mo86": 0.28, "Mo87": 0.14, "Mo88": 0.26, "C108": -0.1, "N109": -1.14, "C111": 0.19, "C112": -0.19, "C113": -0.19, "C114": -0.2, "C115": -0.23, "C116": -0.18, "H146": -0.04, "H147": -0.04}, "work_function_eV": 2.68, "dipole_e_Å": 1.83}, {"state": "intermediate 1", "is": "a minimum", "energy_eV": -1.43, "lengths_Å": {"H147–C108": 4.39, "H146–H147": 2.7, "H146–Mo72": 2.05, "C108–Mo68": 2.77, "C108–Mo69": 2.32, "C108–Mo87": 2.44, "N109–Mo68": 2.27, "C111–Mo68": 2.51, "C111–Mo86": 2.59, "C112–Mo88": 2.28, "C113–Mo85": 2.57, "C113–Mo88": 2.49, "C114–Mo85": 2.16, "C115–Mo85": 2.59, "C115–Mo86": 2.42, "C116–Mo86": 2.21}, "bonded_neighbours_Å": {"Mo68": "N109 2.27, C111 2.51, 10 Mo at 2.66 to 3.19", "Mo69": "H146 2.06, C108 2.32, 10 Mo at 2.61 to 3.19", "Mo72": "H146 2.05, 10 Mo at 2.61 to 3.19", "Mo85": "C114 2.16, C113 2.57, C115 2.59, 10 Mo at 2.70 to 3.20", "Mo86": "C116 2.21, C115 2.42, C111 2.59, 10 Mo at 2.69 to 3.17", "Mo87": "C108 2.44, 10 Mo at 2.61 to 3.15", "Mo88": "C112 2.28, C113 2.49, 10 Mo at 2.66 to 3.16", "C108": "H117 1.10, H118 1.11, N109 1.49, Mo69 2.32, Mo87 2.44", "N109": "C111 1.43, C110 1.47, C108 1.49, Mo68 2.27", "C111": "N109 1.43, C116 1.43, C112 1.46, Mo68 2.51, Mo86 2.59", "C112": "H122 1.08, C113 1.44, C111 1.46, Mo88 2.28", "C113": "H123 1.08, C112 1.44, C114 1.45, Mo88 2.49, Mo85 2.57", "C114": "H124 1.08, C113 1.45, C115 1.46, Mo85 2.16", "C115": "H125 1.09, C116 1.45, C114 1.46, Mo86 2.42, Mo85 2.59", "C116": "H126 1.08, C111 1.43, C115 1.45, Mo86 2.21", "H146": "Mo73 1.88, Mo72 2.05, Mo69 2.06", "H147": "Mo73 1.93, Mo74 1.95, Mo70 2.02"}, "bader_charges_e": {"Mo68": 0.28, "Mo69": 0.32, "Mo72": 0.14, "Mo85": 0.32, "Mo86": 0.27, "Mo87": 0.14, "Mo88": 0.26, "C108": -0.09, "N109": -1.14, "C111": 0.18, "C112": -0.19, "C113": -0.2, "C114": -0.2, "C115": -0.23, "C116": -0.18, "H146": -0.49, "H147": -0.48}, "work_function_eV": 2.7, "dipole_e_Å": 1.82, "other_bonds_since_the_reactants": "Mo69–H146, Mo70–H147, Mo73–H146, Mo73–H147 and Mo74–H147 formed"}, {"state": "saddle 2", "is": "a saddle", "energy_eV": -1.21, "lengths_Å": {"H147–C108": 3.59, "H146–H147": 2.21, "H146–Mo72": 1.97, "C108–Mo68": 2.79, "C108–Mo69": 2.31, "C108–Mo87": 2.45, "N109–Mo68": 2.27, "C111–Mo68": 2.51, "C111–Mo86": 2.6, "C112–Mo88": 2.29, "C113–Mo85": 2.57, "C113–Mo88": 2.48, "C114–Mo85": 2.16, "C115–Mo85": 2.58, "C115–Mo86": 2.43, "C116–Mo86": 2.21}, "angles_deg": {"H146–H147–C108": 55, "Mo68–C108–H147": 94, "Mo69–C108–H147": 40, "Mo87–C108–H147": 99}, "imaginary_wavenumber_per_cm": 504, "bonded_neighbours_Å": {"Mo68": "N109 2.27, C111 2.51, 10 Mo at 2.66 to 3.19", "Mo69": "H146 2.14, C108 2.31, 10 Mo at 2.61 to 3.20", "Mo72": "H146 1.97, 10 Mo at 2.60 to 3.20", "Mo85": "C114 2.16, C113 2.57, C115 2.58, 10 Mo at 2.70 to 3.20", "Mo86": "C116 2.21, C115 2.43, C111 2.60, 10 Mo at 2.69 to 3.17", "Mo87": "C108 2.45, 10 Mo at 2.61 to 3.15", "Mo88": "C112 2.29, C113 2.48, 10 Mo at 2.66 to 3.16", "C108": "H117 1.10, H118 1.12, N109 1.49, Mo69 2.31, Mo87 2.45", "N109": "C111 1.43, C110 1.47, C108 1.49, Mo68 2.27", "C111": "C116 1.43, C112 1.46, N109 1.43, Mo68 2.51, Mo86 2.60", "C112": "H122 1.08, C113 1.44, C111 1.46, Mo88 2.29", "C113": "H123 1.08, C112 1.44, C114 1.45, Mo88 2.48, Mo85 2.57", "C114": "H124 1.08, C113 1.45, C115 1.46, Mo85 2.16", "C115": "H125 1.09, C116 1.45, C114 1.46, Mo86 2.43, Mo85 2.58", "C116": "H126 1.08, C111 1.43, C115 1.45, Mo86 2.21", "H146": "Mo73 1.88, Mo72 1.97, Mo69 2.14", "H147": "Mo73 1.87, Mo70 1.88"}, "bader_charges_e": {"Mo68": 0.28, "Mo69": 0.39, "Mo72": 0.16, "Mo85": 0.33, "Mo86": 0.27, "Mo87": 0.14, "Mo88": 0.25, "C108": -0.08, "N109": -1.14, "C111": 0.18, "C112": -0.19, "C113": -0.2, "C114": -0.2, "C115": -0.23, "C116": -0.18, "H146": -0.48, "H147": -0.45}, "work_function_eV": 2.69, "dipole_e_Å": 1.82, "other_bonds_since_the_reactants": "Mo70–H147, Mo73–H146 and Mo73–H147 formed"}, {"state": "intermediate 2", "is": "a minimum", "energy_eV": -1.24, "lengths_Å": {"H147–C108": 3.24, "H146–H147": 2.08, "H146–Mo72": 1.94, "C108–Mo68": 2.8, "C108–Mo69": 2.31, "C108–Mo87": 2.45, "N109–Mo68": 2.27, "C111–Mo68": 2.5, "C111–Mo86": 2.6, "C112–Mo88": 2.29, "C113–Mo85": 2.58, "C113–Mo88": 2.47, "C114–Mo85": 2.16, "C115–Mo85": 2.58, "C115–Mo86": 2.43, "C116–Mo86": 2.21}, "other_bonds_since_the_reactants": "Mo69–H147, Mo70–H147, Mo73–H146 and Mo73–H147 formed"}, {"state": "intermediate 3", "is": "a minimum", "energy_eV": -0.94, "lengths_Å": {"H147–C108": 2.58, "H146–H147": 3.1, "H146–Mo72": 2.06, "C108–Mo68": 2.7, "C108–Mo69": 2.32, "C108–Mo87": 2.49, "N109–Mo68": 2.25, "C111–Mo68": 2.52, "C111–Mo86": 2.61, "C112–Mo88": 2.28, "C113–Mo85": 2.57, "C113–Mo88": 2.5, "C114–Mo85": 2.17, "C115–Mo85": 2.58, "C115–Mo86": 2.43, "C116–Mo86": 2.21}, "other_bonds_since_the_reactants": "Mo67–H147, Mo69–H146, Mo69–H147, Mo70–H147 and Mo73–H146 formed"}, {"state": "saddle 3", "is": "a saddle", "energy_eV": 0.43, "lengths_Å": {"H147–C108": 1.44, "H146–H147": 2.41, "H146–Mo72": 2.03, "C108–Mo68": 3.03, "C108–Mo69": 2.45, "C108–Mo87": 2.64, "N109–Mo68": 2.32, "C111–Mo68": 2.39, "C111–Mo86": 2.59, "C112–Mo88": 2.33, "C113–Mo85": 2.54, "C113–Mo88": 2.38, "C114–Mo85": 2.17, "C115–Mo85": 2.66, "C115–Mo86": 2.43, "C116–Mo86": 2.25}, "angles_deg": {"H146–H147–C108": 96, "Mo68–C108–H147": 103, "Mo69–C108–H147": 45, "Mo87–C108–H147": 89}, "imaginary_wavenumber_per_cm": 1124, "bonded_neighbours_Å": {"Mo68": "N109 2.32, C111 2.39, C112 2.68, 10 Mo at 2.63 to 3.21", "Mo69": "H147 1.75, H146 2.02, C108 2.45, 10 Mo at 2.65 to 3.18", "Mo72": "H146 2.03, 10 Mo at 2.59 to 3.18", "Mo85": "C114 2.17, C113 2.54, C115 2.66, 10 Mo at 2.66 to 3.23", "Mo86": "C116 2.25, C115 2.43, C111 2.59, 10 Mo at 2.67 to 3.19", "Mo87": "H118 2.07, 10 Mo at 2.63 to 3.21, C108 2.64", "Mo88": "C112 2.33, C113 2.38, 10 Mo at 2.63 to 3.19", "C108": "H117 1.10, H118 1.13, N109 1.47, Mo69 2.45, Mo87 2.64", "N109": "C111 1.45, C110 1.47, C108 1.47, Mo68 2.32", "C111": "C116 1.43, C112 1.46, N109 1.45, Mo68 2.39, Mo86 2.59", "C112": "H122 1.08, C111 1.46, C113 1.47, Mo88 2.33, Mo68 2.68", "C113": "H123 1.08, C114 1.46, C112 1.47, Mo88 2.38, Mo85 2.54", "C114": "H124 1.09, C115 1.46, C113 1.46, Mo85 2.17", "C115": "H125 1.09, C116 1.44, C114 1.46, Mo86 2.43, Mo85 2.66", "C116": "H126 1.08, C111 1.43, C115 1.44, Mo86 2.25", "H146": "Mo73 1.91, Mo69 2.02, Mo72 2.03", "H147": "Mo69 1.75"}, "bader_charges_e": {"Mo68": 0.28, "Mo69": 0.25, "Mo72": 0.14, "Mo85": 0.33, "Mo86": 0.27, "Mo87": 0.07, "Mo88": 0.25, "C108": 0.12, "N109": -1.1, "C111": 0.14, "C112": -0.22, "C113": -0.23, "C114": -0.2, "C115": -0.2, "C116": -0.17, "H146": -0.49, "H147": -0.06}, "work_function_eV": 2.64, "dipole_e_Å": 1.87, "other_bonds_since_the_reactants": "Mo73–H146 formed"}, {"state": "the path's end", "is": "a minimum", "energy_eV": -0.57, "lengths_Å": {"H147–C108": 1.09, "H146–H147": 2.65, "H146–Mo72": 2.08, "C108–Mo68": 3.35, "C108–Mo69": 3.45, "C108–Mo87": 3.51, "N109–Mo68": 2.38, "C111–Mo68": 2.58, "C111–Mo86": 2.73, "C112–Mo88": 2.27, "C113–Mo85": 2.52, "C113–Mo88": 2.48, "C114–Mo85": 2.14, "C115–Mo85": 2.54, "C115–Mo86": 2.43, "C116–Mo86": 2.24}, "bonded_neighbours_Å": {"Mo68": "N109 2.38, C111 2.58, 10 Mo at 2.67 to 3.26", "Mo69": "H146 2.04, 10 Mo at 2.63 to 3.12", "Mo72": "H146 2.08, 10 Mo at 2.60 to 3.18", "Mo85": "C114 2.14, C113 2.52, C115 2.54, 10 Mo at 2.72 to 3.18", "Mo86": "C116 2.24, C115 2.43, 10 Mo at 2.71 to 3.18", "Mo87": "10 Mo at 2.61 to 3.13", "Mo88": "C112 2.27, C113 2.48, 10 Mo at 2.70 to 3.17", "C108": "H118 1.09, H147 1.09, H117 1.10, N109 1.47", "N109": "C111 1.44, C110 1.47, C108 1.47, Mo68 2.38", "C111": "C116 1.43, C112 1.45, N109 1.44, Mo68 2.58", "C112": "H122 1.08, C113 1.45, C111 1.45, Mo88 2.27", "C113": "H123 1.08, C112 1.45, C114 1.45, Mo88 2.48, Mo85 2.52", "C114": "H124 1.08, C113 1.45, C115 1.46, Mo85 2.14", "C115": "H125 1.09, C116 1.45, C114 1.46, Mo86 2.43, Mo85 2.54", "C116": "H126 1.08, C111 1.43, C115 1.45, Mo86 2.24", "H146": "Mo73 1.91, Mo69 2.04, Mo72 2.08", "H147": "C108 1.09"}, "bader_charges_e": {"Mo68": 0.22, "Mo69": 0.11, "Mo72": 0.12, "Mo85": 0.34, "Mo86": 0.26, "Mo87": -0.04, "Mo88": 0.26, "C108": 0.35, "N109": -1.12, "C111": 0.18, "C112": -0.18, "C113": -0.21, "C114": -0.2, "C115": -0.24, "C116": -0.18, "H146": -0.51, "H147": 0.02}, "work_function_eV": 2.64, "dipole_e_Å": 1.87, "other_bonds_since_the_reactants": "Mo69–H146 and Mo73–H146 formed"}, {"state": "the surface after the step", "is": "a minimum", "lengths_Å": {"H146–Mo72": 2.06}, "bonded_neighbours_Å": {"Mo68": "10 Mo at 2.64 to 3.18", "Mo69": "H146 2.01, 10 Mo at 2.64 to 3.13", "Mo72": "H146 2.06, 10 Mo at 2.60 to 3.18", "Mo85": "10 Mo at 2.65 to 3.15", "Mo86": "10 Mo at 2.65 to 3.21", "Mo87": "10 Mo at 2.62 to 3.16", "Mo88": "10 Mo at 2.64 to 3.13", "H146": "Mo73 1.93, Mo69 2.01, Mo72 2.06"}, "bader_charges_e": {"Mo68": -0.08, "Mo69": 0.09, "Mo72": 0.12, "Mo85": -0.09, "Mo86": -0.11, "Mo87": -0.08, "Mo88": -0.09, "H146": -0.51}, "work_function_eV": 3.12, "dipole_e_Å": 1.48, "other_bonds_since_the_reactants": "Mo69–H146 and Mo73–H146 formed"}, {"state": "the leaving gas", "is": "a molecule of C₈H₁₁N", "lengths_Å": {"H147–C108": 1.09}, "bonded_neighbours_Å": {"C108": "H147 1.09, H118 1.09, H117 1.10, N109 1.45", "N109": "C111 1.38, C110 1.45, C108 1.45", "C111": "N109 1.38, C116 1.41, C112 1.41", "C112": "H122 1.08, C113 1.39, C111 1.41", "C113": "H123 1.08, C112 1.39, C114 1.39", "C114": "H124 1.08, C113 1.39, C115 1.39", "C115": "H125 1.08, C116 1.39, C114 1.39", "C116": "H126 1.08, C115 1.39, C111 1.41", "H147": "C108 1.09"}, "bader_charges_e": {"C108": 0.42, "N109": -1.19, "C111": 0.42, "C112": -0.03, "C113": -0.01, "C114": -0.02, "C115": -0.01, "C116": -0.03, "H147": 0.0}, "homo_lumo_gap_eV": {"r²SCAN+rVV10": 4.02}}], "vibrations_at_its_top": {"method": "r²SCAN+rVV10, harmonic, with imaginary wavenumbers written as negative", "moving_atoms": "C8H12MoN", "zero_point_energy_less_the_reactants_eV": 0.06, "wavenumbers_per_cm": [3174, 3157, 3143, 3129, 3104, 3082, 3060, 2979, 2901, 2631, 1938, 1497, 1485, 1474, 1430, 1412, 1381, 1369, 1329, 1303, 1295, 1271, 1267, 1221, 1162, 1128, 1122, 1115, 1086, 1033, 983, 956, 903, 895, 875, 851, 823, 822, 802, 741, 726, 671, 648, 587, 563, 546, 512, 508, 451, 442, 418, 400, 298, 287, 256, 247, 232, 210, 183, 179, 166, 165, 132, 114, 89, -1128]}, "positions_Å": {"saddle 3": "Mo68 4.21 11.39 12.70; Mo69 3.88 8.63 12.63; Mo72 1.56 10.81 12.54; Mo73 1.15 8.09 12.63; Mo85 7.20 14.54 12.78; Mo86 6.91 11.79 12.66; Mo87 6.50 9.15 12.56; Mo88 4.60 13.99 12.61; C108 4.99 9.25 14.71; N109 4.47 10.63 14.88; C110 3.48 10.68 15.96; C111 5.39 11.74 14.76; C112 4.75 13.05 14.74; C113 5.61 14.23 14.75; C114 7.06 14.14 14.91; C115 7.62 12.80 14.76; C116 6.81 11.62 14.90; H117 4.91 8.75 15.70; H118 6.10 9.24 14.59; H119 2.92 11.61 15.92; H120 3.96 10.58 16.94; H121 2.78 9.86 15.80; H122 3.82 13.17 15.29; H123 5.17 15.10 15.23; H124 7.56 14.83 15.58; H125 8.66 12.67 15.06; H126 7.25 10.72 15.32; H146 2.26 9.26 13.65; H147 4.29 8.09 14.23", "the surface after the step": "Mo68 4.20 11.38 12.61; Mo69 3.83 8.68 12.61; Mo72 1.60 10.80 12.57; Mo73 1.16 8.10 12.64; Mo85 7.20 14.52 12.59; Mo86 6.85 11.85 12.59; Mo87 6.46 9.19 12.58; Mo88 4.56 13.99 12.60; H146 2.26 9.23 13.74"}}], "rates": {"about": "Rates are by transition-state theory, from each named method's energies on r²SCAN+rVV10's structures, with a value for each temperature. The spread is the range of the methods' logarithms. rev-vdW-DF2 and optB88-vdW are close kin, so their agreement shows little. Gases are ideal, with their translation, rigid rotation, symmetry number and spin. Calculated vibrations are r²SCAN+rVV10's harmonic ones, of the whole molecule and of the surface's light atoms that it engages. A small imaginary one counts as real, and any under 50 cm⁻¹ is raised to that. Every site is taken to cover 0.2 nm², to match the calculated one, to ignore its neighbours and to trap each molecule that strikes it while it's empty. Desorption follows from that by detailed balance. “At once” marks a constant over kT/h, about 10¹³ s⁻¹, where this theory fails and no spread is given. A reaction's rate is how fast an unreacted site is converted for good, if that were its only reaction. A layer's group that leaves as a molecule counts as lost only once it's in the gas. The rate includes the wait for a molecule, so it can't exceed the collisions, and methods that all reach that limit may still differ on the barrier. Tunnelling, other conformers and a weakly bound molecule's free gliding are left out, so the spread isn't the whole error. These are single steps on an ideal face, and not rates of growth.", "celsius": [150, 250, 350, 450], "gas_pressure_Pa": 10, "log10_collisions_with_a_site_per_second": [5.3, 5.2, 5.2, 5.1], "the_whole_molecule": {"vibrations": "calculated", "entropy_of_adsorption_J_per_mol_K_at_250_C_and_1_bar": -62, "desorption": {"log10_prefactor_per_second_at_250_C": 12.2, "log10_rate_constant_per_second": {"r²SCAN+rVV10": [12.5, 12.5, 12.4, 12.4], "rev-vdW-DF2": [12.5, 12.5, 12.4, 12.3], "optB88-vdW": [12.2, 12.3, 12.2, 12.2], "spread": [0.3, 0.2, 0.2, 0.2]}}, "log10_share_of_sites_taken_if_it_did_not_react": {"r²SCAN+rVV10": [-7.3, -7.3, -7.3, -7.2], "rev-vdW-DF2": [-7.2, -7.2, -7.2, -7.2], "optB88-vdW": [-7.0, -7.0, -7.1, -7.1], "spread": [0.3, 0.3, 0.2, 0.1]}}, "reactions": [{"equation": "C₈H₁₀N* + H₂ → PhNMe₂ + H*", "note": "Its path passes through a minimum at -1.44 eV in r²SCAN+rVV10, and its rate includes the wait there, with another state's vibrations standing in for that minimum's.", "vibrations": "calculated", "over_its_transition_state_from_the_bound_molecule": {"log10_prefactor_per_second_at_250_C": 9.8, "arrhenius_activation_energy_eV_at_250_C": {"r²SCAN+rVV10": 0.42, "rev-vdW-DF2": 0.5, "optB88-vdW": 0.6}, "log10_rate_constant_per_second": {"r²SCAN+rVV10": [4.8, 5.7, 6.4, 6.8], "rev-vdW-DF2": [3.8, 4.9, 5.7, 6.2], "optB88-vdW": [2.6, 4.0, 4.9, 5.5], "spread": [2.2, 1.7, 1.5, 1.3]}}, "log10_reverse_rate_constant_per_second": {"r²SCAN+rVV10": [3.6, 5.5, 6.8, 7.7], "rev-vdW-DF2": [4.0, 5.8, 7.0, 7.9], "optB88-vdW": [2.5, 4.6, 6.0, 7.0], "spread": [1.5, 1.2, 1.0, 0.9]}, "desorption_of_its_by_product": {"log10_prefactor_per_second_at_250_C": 20.2, "arrhenius_activation_energy_eV_at_250_C": {"r²SCAN+rVV10": 2.83, "rev-vdW-DF2": 2.5, "optB88-vdW": 2.36}, "log10_rate_constant_per_second": {"r²SCAN+rVV10": [-13.6, -7.1, -2.7, 0.4], "rev-vdW-DF2": [-9.6, -3.9, -0.1, 2.7], "optB88-vdW": [-7.9, -2.5, 1.1, 3.7], "spread": [5.7, 4.6, 3.8, 3.3]}}, "log10_chance_that_a_colliding_molecule_reacts_before_it_leaves": {"r²SCAN+rVV10": [-25.0, -19.4, -15.6, -12.9], "rev-vdW-DF2": [-22.3, -17.2, -13.8, -11.3], "optB88-vdW": [-20.1, -15.4, -12.2, -10.0], "spread": [4.9, 4.0, 3.4, 2.9]}, "log10_rate_per_site_per_second": {"r²SCAN+rVV10": [-26.3, -17.3, -11.4, -7.8], "rev-vdW-DF2": [-21.3, -13.3, -8.7, -6.2], "optB88-vdW": [-18.2, -10.9, -7.1, -4.9], "spread": [8.1, 6.4, 4.3, 2.9]}}]}, "notes_on_the_results": {"doubts": ["The layer is crowded, in that its weakest molecule gains 0.8 eV less than a lone one in r²SCAN+rVV10. Any one molecule's loss can relieve that, so a fast loss may only thin the layer."]}, "run_times": ["r²SCAN+rVV10 relaxation, with the learned potential PET-MAD choosing the steps, 5 runs (127 to 147 atoms): 222 to 1,162 s each on 16 vCPUs (AMD EPYC, Intel Xeon).", "r²SCAN+rVV10 single point, with a search for lower electronic states, 13 runs (127 to 147 atoms): 897 to 4,085 s each on 16 vCPUs (AMD EPYC, Intel Xeon).", "r²SCAN+rVV10 relaxation of a molecule in the DFT code, with the learned potential PET-MAD choosing the steps, 2 runs (2 to 20 atoms): 15 to 89 s each on 8 vCPUs (AMD EPYC, Intel Xeon).", "r²SCAN+rVV10 single point of a molecule in the DFT code, with a search for lower electronic states, 2 runs (2 to 20 atoms): 15 to 139 s each on 8 vCPUs (AMD EPYC, Intel Xeon).", "search for the step's paths with the learned potential PET-MAD and D3(BJ) (147 atoms): 3,866 s on 32 vCPUs (AMD EPYC).", "r²SCAN+rVV10 search for saddles and their ends in the DFT code, with the learned potential PET-MAD choosing the steps (147 atoms): 11,183 s on 16 vCPUs (Intel Xeon).", "anneals by molecular dynamics, and relaxations with a learned potential, and not DFT (127 atoms): 57 s on one shared H100.", "rev-vdW-DF2 single point of a molecule in the DFT code, with a search for lower electronic states, 2 runs (2 to 20 atoms): 9 to 35 s each on 8 vCPUs (AMD EPYC).", "optB88-vdW single point of a molecule in the DFT code, with a search for lower electronic states, 2 runs (2 to 20 atoms): 10 to 38 s each on 8 vCPUs (AMD EPYC).", "RPBE single point of a molecule in the DFT code, with a search for lower electronic states, 2 runs (2 to 20 atoms): 5 to 22 s each on 8 vCPUs (AMD EPYC).", "rev-vdW-DF2 single point, with a search for lower electronic states (145 atoms): 654 s on 16 vCPUs (AMD EPYC).", "optB88-vdW single point, with a search for lower electronic states (145 atoms): 1,673 s on 16 vCPUs (Intel Xeon).", "RPBE single point, with a search for lower electronic states (145 atoms): 1,412 s on 16 vCPUs (Intel Xeon).", "rev-vdW-DF2 single points on 7 structures in the DFT code, with a search for lower electronic states (147 atoms): 6,070 s on 16 vCPUs (Intel Xeon).", "optB88-vdW single points on 7 structures in the DFT code, with a search for lower electronic states (147 atoms): 3,392 s on 16 vCPUs (AMD EPYC).", "RPBE single points on 7 structures in the DFT code, with a search for lower electronic states (147 atoms): 3,738 s on 16 vCPUs (Intel Xeon).", "r²SCAN+rVV10 force constants by finite differences in the DFT code, 10 runs (127 to 147 atoms): 251 to 10,118 s each on 16 vCPUs (AMD EPYC, Intel Xeon).", "r²SCAN+rVV10 force constants by finite differences in the DFT code, 2 runs (2 to 20 atoms): 29 to 674 s each on 8 vCPUs (AMD EPYC)."]}